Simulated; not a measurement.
{"formula": "CaNpVO6", "space_group": "C2/c", "property": "effective masses", "method": {"name": "r²SCAN without spin–orbit coupling or phonons, as the bare bands' conductivity masses, averaged over each edge's carriers at 300 K", "program": "The DFT code and BoltzTraP2 26.3.1"}, "notes": ["A carrier's mass is the harmonic mean over directions.", "The distance to the next band is the least at one k-point, among the states within 0.1 eV of the edge.", "The moments are held in their order, which a real crystal may have lost at 300 K. Another order, even of nearly the same energy, can halve or double a heavy mass.", "Values are capped at 50 mₑ. A heavier mass is only rough, and the interpolation's noise can make it far too light.", "In reality an actinide's 5f bands are much changed by spin–orbit coupling and by correlation, which are left out, so the figures for any edge that is made of them are only a rough guide.", "The remaining notes are on the crystal's structure and ground state.", "A partly filled 5f shell has several states in r²SCAN, and a calculation can end in one that is up to 0.1 eV per atom above the lowest, with another gap and another ranking of the magnetic orders. An order of the 5f electrons can distort a crystal far more here than it really does: in our tests it strained a cubic one by 3.5%.", "The ground state's moments on neptunium are the spins alone, without the orbital moments that spin–orbit coupling brings. The real moments on neptunium, and their order, may be quite different, or they may vanish.", "r²SCAN puts the filled 5f levels of neptunium too high and the empty ones too low, so the real gap may be much wider than r²SCAN's, as it was by 1.5 to 2 eV in our tests of three dioxides.", "With spin–orbit coupling a gap in r²SCAN is usually too narrow, so it needn't be nearer the real one than the gap without.", "r²SCAN can choose the wrong magnetic order, or give one to a crystal that really has none."], "caution": "Some of these results are doubtful; see the notes after them.", "values": {"electron_mass_mₑ": "over 50", "electron_masses_by_direction_mₑ": {"along b": 46, "at 12° from [10−1]": "over 50", "at 29° from [101]": "over 50"}, "electron_density_of_states_mass_mₑ": 22, "effective_density_of_conduction_states_at_300_K_per_cm3": 2.6e+21, "distance_to_the_next_conduction_band_of_its_spin_eV": 0.0, "hole_mass_mₑ": "over 50", "hole_masses_by_direction_mₑ": {"along a": 25, "normal to the ab plane": "over 50", "along b": "over 50"}, "hole_density_of_states_mass_mₑ": 24, "effective_density_of_valence_states_at_300_K_per_cm3": 3e+21, "distance_to_the_next_valence_band_of_its_spin_eV": 0.0}, "structure": {"cell": {"a": 4.611, "b": 11.653, "c": 9.996, "beta": 97.74}, "sites": [["Ca", "4a", 0, 0, 0], ["Np", "4e", 0, 0.3154, 0.25], ["V", "4e", 0, 0.5837, 0.25], ["O", "8f", 0.1404, 0.4886, 0.1445], ["O", "8f", 0.1757, 0.1738, 0.6207], ["O", "8f", 0.2158, 0.1533, 0.1557]], "relaxed_in": "r²SCAN", "starting_structure": "a calculated one from the Alexandria database"}, "ground_state": {"method": "r²SCAN", "program": "dft", "energy_above_hull_meV_per_atom": 67, "magnetic_order": "antiferromagnetic", "kind_of_order_is_decided_in_this_method": false}, "notes_on_the_results": {"notes": ["Electrons: 45.8 mₑ along b, 53 at 12° from [10−1] and 280 at 29° from [101], with a harmonic mean of 68. Their density-of-states mass, with all bands and valleys, is 21.9 mₑ. At the edge's own wavevector, the next band of its spin lies 0.03 eV higher. Among the states within 0.1 eV of the edge, that vertical distance falls to zero.", "Holes: 25.4 mₑ along a, 1500 normal to the ab plane and 4600 along b, with a harmonic mean of 74. Their density-of-states mass, with all bands and valleys, is 24.2 mₑ. At the edge's own wavevector, the next band of its spin lies 0.01 eV lower. Among the states within 0.1 eV of the edge, that vertical distance falls to zero.", "The gap of these bands, 1.53 eV, is well under HSE06's, 3.43, so their edges may be other states than the real ones, or have other shapes.", "The magnetic cell is twice as large as the crystal's primitive cell. That folds the bands, so the next band can be the same one, brought from another wavevector.", "The remaining notes are on the crystal's structure and ground state.", "The crystal's relaxation began in space group P-31c with 18 atoms in the primitive cell, and didn't keep that symmetry.", "The magnetic order is undecided, since a start with parallel spins from this structure ends lower.", "Against the structure on which the magnetic orders were first compared, the lowest one's relaxation strains the crystal by up to 24.8% and shifts atoms by up to 0.83 Å.", "Relaxed from the crystal's structure, a start with parallel spins ends as low or lower, so the magnetic order is in doubt.", "The magnetic order is in doubt, since the runs that ranked the orders may have filled the orbitals differently.", "The ground state's band edges weren't searched for again with spin–orbit coupling, so its gap with that may be too wide."], "on_the_method": {"known_error": "We have no test on magnets or on bands as narrow as its electrons' and holes', whose masses depend strongly on the functional, and whose real carriers often hop as small polarons."}}, "run_times": {"this_property": ["r²SCAN single point with band energies, 4 runs (36 atoms, 72 k-points, spin-polarised): from 3.5 min (bands at 38 k-points) to 7.7 min (bands at 320 k-points) on 16 vCPUs (Intel Xeon), summing to 23 min.", "BoltzTraP2, band interpolation and Boltzmann transport (36 atoms, 28 bands, 62 irreducible k-points): 7 s on 4 vCPUs (AMD EPYC).", "Together these used 6.1 vCPU-hours."]}}